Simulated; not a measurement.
{"formula": "CuPtGaO4", "space_group": "Imma", "property": "band gap", "method": {"name": "HSE06, without phonons or spin–orbit coupling, but for the values that name the coupling", "program": "dft", "known_error": "We have no test on such crystals, and in our tests on nine compounds of Pd, Pt or Ir without moments, none an oxide, fluoride or chloride, HSE06 missed the measured gap by 0.3 eV on average, either way."}, "notes": ["HSE06's band edges were sought on its k-mesh, at points where the ground state's bands lie at or near their edges, and where its own levels pointed to a narrower gap. So a place that symmetry doesn't fix is usually taken from those bands, and is only rough.", "The change that spin–orbit coupling makes to the gap is from HSE06 made self-consistent with it.", "Coordinates of k are in the reciprocal axes of the conventional cell.", "The remaining notes are on the crystal's structure and ground state.", "r²SCAN binds monovalent Cu in oxides too weakly against divalent Cu and the metal, by about 0.1 eV for each Cu atom in our test against measurement. So it makes Cu₂O unstable against CuO and Cu, though the real one is stable."], "values": {"band_gap_eV": 1.44, "gap_type": "indirect", "valence_top_at": "near k = (0, 0.21, 0)", "conduction_bottom_at": "zone-boundary point k = (0, 0, 1)", "least_direct_gap_eV": 1.63, "least_direct_gap_at": "zone-boundary point k = (0, 0, 1)", "band_gap_with_spin_orbit_eV": 1.43, "least_direct_gap_with_spin_orbit_eV": 1.65}, "structure": {"cell": {"a": 5.892, "b": 6.158, "c": 8.517}, "sites": [["Cu", "4e", 0, 0.25, 0.6358], ["Pt", "4a", 0, 0, 0], ["Ga", "4c", 0.25, 0.25, 0.25], ["O", "8h", 0, 0.033, 0.239], ["O", "8i", 0.2281, 0.25, 0.0141]], "relaxed_in": "r²SCAN", "starting_structure": "a calculated one from the Alexandria database"}, "ground_state": {"method": "r²SCAN", "program": "dft", "energy_above_hull_meV_per_atom": 76, "band_gap_eV": 0.49, "band_gap_with_spin_orbit_eV": 0.48, "magnetic_order": "none"}, "run_times": {"this_property": ["HSE06 single point with band energies, 2 runs (14 atoms): 11 s (3×3×3 k-mesh, bands at 2 k-points) and 29 s (5×5×5 k-mesh, bands at 6 k-points) on 16 vCPUs (AMD EPYC).", "HSE06+SOC single point with band energies (14 atoms, 3×3×3 k-mesh, bands at 2 k-points): 50 s on 16 vCPUs (AMD EPYC).", "Together these used 24 vCPU-minutes."]}}